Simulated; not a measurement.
{"formula": "CsPb2Br5", "space_group": "I4/mcm", "property": "relaxed structure and formation energy", "method": {"name": "r²SCAN+rVV10", "program": "dft", "known_error": "On compounds with a large volume per atom in our tests, it missed measured formation enthalpies by 0.06 eV per atom and volumes by 1.7% on average. Its competing phases and elements may have used any of our builds. Put on one zero, their energies agreed within 0.13 meV per atom in nine of ten, but about one magnetic run in fifty ended in another state."}, "notes": ["A learned potential took the relaxation's first steps, and DFT finished it. No distortion of lower symmetry was looked for, except any that an order of spins or orbitals brings, so the crystal may be unstable against one.", "The values with spin–orbit coupling rest on a further run, with no atom moved. All the others leave it out. In our tests on four compounds of Pb, formation energies lay 0.12 eV per atom below measured enthalpies on average without the coupling, and 0.03 below with it.", "The hull is built from a list of measured and predicted phases of these elements, in the same method. Most of those were relaxed by a learned potential and then loosely by DFT, which in a few left the potential's cell as it was.", "Without spin–orbit coupling, which lowers free atoms of Tl, Pb, Bi and Po, the cohesive energy is too high.", "A label such as Br1 counts that element's sites, in the structure's order.", "The formation energy is relative to bcc Cs, fcc Pb and solid Br₂.", "The relaxed crystal is itself among the listed phases, one from the Materials Project.", "Without spin–orbit coupling, the gap in r²SCAN+rVV10 of a halide of Tl or Pb is typically about 10% too narrow.", "With spin–orbit coupling a gap in r²SCAN+rVV10 is usually too narrow, so it needn't be nearer the real one than the gap without."], "structure": {"cell": {"a": 8.452, "c": 14.983}, "sites": [["Cs", "4a", 0, 0, 0.25], ["Pb", "8h", 0.1653, 0.6653, 0], ["Br", "4c", 0, 0, 0], ["Br", "16l", 0.1527, 0.6527, 0.3691]], "relaxed_in": "r²SCAN+rVV10", "before_relaxation": {"source": "a calculated one from the Materials Project", "space_group": "I4/mcm", "cell": {"a": 8.537, "c": 15.586}, "sites": [["Cs", "4a", 0, 0, 0.25], ["Pb", "8h", 0.1674, 0.6674, 0], ["Br", "4c", 0, 0, 0], ["Br", "16l", 0.1538, 0.6538, 0.3736]]}}, "values": {"formation_energy_eV_per_atom": -1.345, "energy_above_hull_meV_per_atom": 0, "cohesive_energy_eV_per_atom": 3.14, "band_gap_eV": 3.4, "gap_is_direct": false, "least_direct_gap_eV": 3.63, "density_g_per_cm3": 5.88, "volume_Å3_per_atom": 33.45, "magnetic_order": "none", "formation_energy_with_spin_orbit_eV_per_atom": -1.273, "band_gap_with_spin_orbit_eV": 2.8, "least_direct_gap_with_spin_orbit_eV": 2.99, "dimensions_of_bonding": 3, "is_polar": false, "nearest_neighbours_Å": {"Pb–Br": 2.93, "Cs–Br": 3.67}, "neighbours": {"Cs": "10 Br (8 at 3.67 and 2 at 3.75 Å)", "Pb": "8 Br (2 at 2.93, 2 at 3.16 and 4 at 3.33 Å)", "Br1": "4 Pb at 3.16 Å and 2 Cs at 3.75 Å", "Br2": "3 Pb (1 at 2.93 and 2 at 3.33 Å) and 2 Cs at 3.67 Å"}, "shortest_distances_of_other_pairs_Å": {"Pb–Pb": 3.95}, "lowest_mixture_of_other_formulas": [{"formula": "CsPbBr3", "space_group": "Pnma", "share_of_atoms": 0.625, "formation_energy_eV_per_atom": -1.491, "structure_is_from": "the Materials Project"}, {"formula": "PbBr2", "space_group": "Pnma", "share_of_atoms": 0.375, "formation_energy_eV_per_atom": -1.055, "structure_is_from": "the Materials Project"}], "energy_above_that_mixture_meV_per_atom": -17}, "measured": ["Measured: optical gap 3.4 eV (tetragonal layered, single crystal, UV-vis absorption).", "Measured: optical gap 3.54 eV (tetragonal layered, powder, solid-state electronic absorption).", "Measured: optical gap 3.26 eV (tetragonal, powder, UV-visible absorption spectroscopy)."], "notes_on_the_results": {"notes": ["Through its 8 Br, Pb shares faces with 5 Pb, and corners with 2 Pb. That count leaves out Cs.", "Learned potentials relaxed some other structures of this formula and put them higher, and DFT didn't calculate them. The nearest is in space group P1, and is estimated to lie about 100 meV per atom higher.", "No moments survive from a start with parallel spins.", "The band gap is indirect, from a point near k = (0.53, 0, 0.02) to the zone-boundary point k = (0, 0, 1). The least direct gap lies at a point near k = (0.07, 0.07, 1). Here k is in the reciprocal axes of the conventional cell."]}, "run_times": {"relaxation_and_ground_state": ["The learned potential PET-MAD, first guess at the structure, which DFT may not use (16 atoms): 8 s on 4 vCPUs (AMD EPYC).", "r²SCAN+rVV10 single point, 3 runs (16 atoms): from 6 s (16 k-points) to 11 s (16 k-points, spin-polarised) on 4 vCPUs (AMD EPYC), summing to 26 s.", "r²SCAN+rVV10 relaxation (16 atoms, 16 k-points, 7 steps): 18 s on 4 vCPUs (AMD EPYC).", "r²SCAN+rVV10 single point with band energies, 4 runs (16 atoms, 16 k-points): from 7 s (bands at 45 k-points) to 26 s (bands at 38 k-points) on 16 vCPUs, summing to 56 s.", "r²SCAN+rVV10+SOC single point with band energies, 2 runs (16 atoms, 16 k-points): 10 s (bands at 10 k-points) and 37 s (with a search for the band edges over many further k-points) on 16 vCPUs.", "Together these used 31 vCPU-minutes."]}}